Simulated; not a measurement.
{"formula": "Ni3(BO3)2", "space_group": "Pnnm", "property": "surface energy and band edges", "of": {"face": "(0 0 1)", "termination": "Ni, with 2 O at 0.36 Å beneath it as cut"}, "method": {"name": "r²SCAN+U (U = 2.4 eV on Ni) on a slab, with HSE06 for the band edges that are marked so", "program": "dft", "known_error": "Magnets with a gap are untested, and on ten faces of other crystals ionisation energies were on average 0.8 eV too low in r²SCAN and 0.4 eV off in HSE06, and up to 1.7 and 1.1 too low. No slab in those tests had a U."}, "notes": ["The slab was started in the crystal's magnetic order, and no other was tried at the face.", "The band edges are the crystal's own, and leave out the face's states in the gap.", "The moments are sizes, for each element's outermost atoms, however deep those lie. Each is within a sphere whose radius is about 0.4 of its atom's shortest bond, so a change in that bond at the face changes the value by that alone.", "The cut breaks 16.6 Ni–O (2.03 Å) bonds per nm², for the two new faces together.", "With a U, the d or f electrons at a face may have several states, and no other was sought.", "The slab is bare and stoichiometric. A learned potential (PET-OMat) chose its cut and starting positions, from which r²SCAN+U relaxed it, with its middle held. A reconstruction may have been missed.", "The remaining notes are on the crystal's structure and ground state.", "In our tests on oxides of divalent Mn or Ni, the gap in r²SCAN with a U was mostly too narrow, by up to 1.8 eV.", "r²SCAN+U can choose the wrong magnetic order, or give one to a crystal that really has none."], "structure": {"cell": {"a": 4.467, "b": 5.408, "c": 8.311}, "sites": [["Ni", "2a", 0, 0, 0], ["Ni", "4f", 0, 0.5, 0.1837], ["B", "4g", 0.4577, 0.254, 0], ["O", "4g", 0.2469, 0.6762, 0], ["O", "8h", 0.2007, 0.7019, 0.3598]], "relaxed_in": "r²SCAN+U (U = 2.4 eV on Ni)", "starting_structure": "a measured one from the Crystallography Open Database", "slab": {"atoms": 132, "thickness_A": 24.9, "surface_cell": {"a": 5.41, "b": 8.93, "gamma": 90.0}}}, "values": {"surface_energy_J_per_m2": 1.28, "ionisation_energy_eV": 6.11, "electron_affinity_eV": 2.43, "ionisation_energy_hse06_eV": 6.77, "electron_affinity_hse06_eV": 1.87, "gap_at_face_eV": 2.82, "empty_surface_states_below_conduction_bottom_eV": 0.86, "tensile_surface_stress_averaged_over_directions_N_per_m": -0.5, "outer_atoms_move_out_from_slab_middle_A": {"Ni": -0.24}, "moment_within_spheres_of_topmost_atoms_μB": {"Ni": 1.63}, "their_moment_within_spheres_in_the_crystal_μB": {"Ni": 1.71}}, "ground_state": {"method": "r²SCAN+U", "program": "dft", "energy_above_hull_meV_per_atom": 0, "magnetic_order": "antiferromagnetic"}, "run_times": {"this_property": ["The learned potential PET-OMat, first guess at the structure, which DFT may not use (44 atoms): 10 s on 4 vCPUs (AMD EPYC).", "The learned potential PET-OMat, screening and relaxations of candidate slabs, 4 runs: from 2.8 min (at most 96 atoms, 1 face) to 15 min (at most 200 atoms, 9 faces) on 16 vCPUs, summing to 25 min.", "r²SCAN+U relaxation in a fixed cell, 6 runs (spin-polarised, cell with vacuum): from 56 s (88 atoms, 4 k-points, 7 steps) to 8.0 min (220 atoms, 4 k-points, 4 steps) on 16 vCPUs (Intel Xeon), summing to 18 min.", "r²SCAN+U single point, 12 runs (spin-polarised): from 17 s (44 atoms, 36 k-points) to 6.5 min (220 atoms, 6 k-points, cell with vacuum) on 16 vCPUs, summing to 21 min.", "r²SCAN+U single point with band energies, 5 runs (spin-polarised): from 11 s (44 atoms, 24 k-points, bands at 1 k-point) to 13 min (220 atoms, 6 k-points, bands at 17 k-points, cell with vacuum) on 16 vCPUs (Intel Xeon), summing to 27 min.", "HSE06 single point with band energies (44 atoms, 24 k-points, bands at 2 k-points, spin-polarised): 97 s on 32 vCPUs (Intel Xeon).", "HSE06 single point, 3 runs (spin-polarised, cell with vacuum): from 9.8 min (88 atoms, 4 k-points) to 19 min (132 atoms, 4 k-points) on 16 vCPUs (Intel Xeon), summing to 39 min.", "Together these used 36 vCPU-hours.", "These runs were for 3 cuts of its faces together."]}}